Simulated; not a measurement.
{"formula": "NiBi", "space_group": "P6_3/mmc", "property": "phonon-limited electrical resistivity", "method": {"name": "Harmonic phonons and their coupling to the electrons by linear response in r²SCAN, without spin–orbit coupling, and then the Boltzmann equation, whose result our own script scales to the converged plasma energy", "program": "dft", "known_error": "In our tests it gave 0.35 to 1.6 times the measured resistivities of 37 compounds, and typically 0.85 times."}, "notes": ["The mesh of phonons stands for a supercell 12 Å wide. The electrons' smearing of 0.4 eV, with which the phonons were calculated, can hide a weak charge-density wave. For the sums over the Fermi surface, the phonons and their coupling were interpolated onto a much denser mesh.", "The resistivity that is given without an axis is the inverse of the conductivity's mean over directions, the mean free path is a mean too, and the plasma energy a root mean square.", "Spin fluctuations are left out, and if they are strong here they would add to the resistivity. Spin–orbit coupling is left out, which may matter with Bi.", "In our tests on 20 superconductors, λ in r²SCAN was typically 1.5 times the value inferred from experiment."], "caution": "Some of these results are doubtful; see the notes after them.", "structure": {"cell": {"a": 4.116, "c": 5.242}, "sites": [["Ni", "2a", 0, 0, 0], ["Bi", "2c", "1/3", "2/3", 0.25]], "relaxed_in": "r²SCAN", "starting_structure": "a calculated one from the Materials Project"}, "values": {"resistivity_300K_microohm_cm": 10, "resistivity_by_axis_300K_microohm_cm": {"a": 9.3, "c": 13}, "resistivity_rise_300K_percent_per_K": 0.35, "resistivity_77K_microohm_cm": 1.9, "resistivity_of_8nm_wire_along_best_of_three_axes_300K_microohm_cm": 21, "current_weighted_mean_free_path_300K_nm": 10, "drude_lifetime_300K_fs": 12, "electronic_thermal_conductivity_by_wiedemann_franz_300K_W_per_m_K": 72, "plasma_energy_eV": 6.4, "plasma_energy_by_axis_eV": {"a": 6.7, "c": 5.9}, "root_mean_square_fermi_speed_1e6_m_per_s": 0.68, "states_of_both_spins_at_fermi_level_per_eV_per_atom": 0.66, "electron_phonon_coupling_lambda": 0.35, "transport_electron_phonon_coupling": 0.37, "phonon_energy_below_which_half_of_the_transport_coupling_lies_meV": 12, "phonon_energy_below_which_half_of_the_resistivity_at_77K_lies_meV": 10}, "ground_state": {"method": "r²SCAN", "program": "dft", "energy_above_hull_meV_per_atom": 24, "magnetic_order": "none"}, "notes_on_the_results": {"notes": ["In μΩ cm, the resistivity is 1207 times the transport coupling, λ_tr, over the square of the plasma energy in eV, times 0.98 for how fully 300 K excites the phonons, and times 0.95 for the rest: the current favours the states that scatter least, and the bands change within kT of the Fermi level. The rise with temperature and the value at 77 K are by Ziman's formula, which at 77 K lay 10 to 80% above the full Boltzmann equation in our tests.", "The wire is a square one along a, the best of three directions at right angles, whose walls scatter every electron diffusely. Wires in other directions may differ: in our two tests on cubic metals, they gave up to 7% more in NiAl, and about twice as much in ReO₃.", "The mean free path isn't scaled to the converged plasma energy, and its convergence with the mesh for the Fermi surface wasn't checked. With an eighth of the points on the mesh for the Fermi surface, the resistivity comes out 3% lower, and changes by up to 3% along single directions, and the wire's differs by 1%. The full mesh's density of states is within 3% of the converged one. The phonons' own mesh wasn't refined. The phonons were calculated directly at none of the wavevectors that would double the primitive cell, so an instability there could be missed."]}, "run_times": {"this_property": ["r²SCAN single point (4 atoms, 180 k-points): 5 s on 4 vCPUs (AMD EPYC).", "r²SCAN relaxation (4 atoms, 567 k-points, 4 steps): 10 s on 4 vCPUs (AMD EPYC).", "r²SCAN relaxation (4 atoms, 3,328 k-points, 4 steps): 6 s on 16 vCPUs (AMD EPYC).", "r²SCAN DFPT electron–phonon coupling with its ground state, Boltzmann resistivity and Eliashberg equations (4 atoms, 9×9×9 k-mesh, 3×3×3 q-mesh, 20×20×20 fine k- and q-mesh): 8.3 min on 16 vCPUs (AMD EPYC).", "Together these used 2.3 vCPU-hours."]}}